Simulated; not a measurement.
{"formula": "SrCu4Au3O12", "space_group": "Im-3", "property": "magnetic moments under pressure", "method": {"name": "r²SCAN, from cells of slightly less and more volume with the shape and atoms relaxed, at 0 K", "program": "dft", "known_error": "In our tests of r²SCAN on three strongly magnetic metals, the net moment's fall with pressure was within 12% of the measured one in two of them, but three times too small in YFe₂, and in 29 crystals whose d ln m/d ln V was 1 or more, another meta-GGA found no magnetic order in half, and typically differed by a factor of two in the rest."}, "notes": ["The values leave out spin–orbit coupling.", "The remaining notes are on the crystal's structure and ground state.", "r²SCAN binds monovalent Cu in oxides too weakly against divalent Cu and the metal, by about 0.1 eV for each Cu atom in our test against measurement. So it makes Cu₂O unstable against CuO and Cu, though the real one is stable.", "Without a U, r²SCAN can turn an insulating oxide or halide with moments into a metal.", "r²SCAN can give a metal moments that are too large, or that the real one lacks, and can choose the wrong order."], "caution": "The crystal's structure or ground state is in some doubt; see the notes after the results.", "values": {"log_moment_slope_with_log_volume": 0.54, "hydrostatic_bulk_modulus_GPa": 182}, "structure": {"cell": {"a": 7.494}, "sites": [["Sr", "2a", 0, 0, 0], ["Cu", "8c", 0.25, 0.25, 0.25], ["Au", "6b", 0, 0.5, 0.5], ["O", "24g", 0, 0.1801, 0.3048]], "relaxed_in": "r²SCAN", "starting_structure": "a calculated one from the Alexandria database"}, "ground_state": {"method": "r²SCAN", "program": "dft", "energy_above_hull_meV_per_atom": 61, "magnetic_order": "ferrimagnetic", "kind_of_order_is_decided_in_this_method": false}, "notes_on_the_results": {"notes": ["With 2% less and more volume (steps of 0.02 in ln V), and the shape and atoms relaxed, in the same magnetic order, the pressure changes by +3.82 and −3.46 GPa, which is a bulk modulus of 182 GPa.", "The integral of the spin density's size, which is 0.24 μB per atom, changes by −1.26% when squeezed and by +0.89% when stretched, so d ln m/d ln V is 0.54. The net moment changes by −0.041 and +0.029 μB per formula unit.", "The remaining notes are on the crystal's structure and ground state.", "The magnetic order is undecided, since the runs disagree on how the lowest states rank."]}, "run_times": {"this_property": ["r²SCAN relaxation in a fixed cell, 3 runs (40 atoms, 250 k-points, spin-polarised): from 2.2 min (3 steps) to 5.3 min (4 steps) on 16 vCPUs (Intel Xeon), summing to 11 min."]}}